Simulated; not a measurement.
{"formula": "AuGaSn", "space_group": "P-1", "property": "Mössbauer parameters", "of": {"nucleus": "197Au"}, "method": {"name": "r²SCAN", "program": "dft", "known_error": "Those of linear gold(I) were 11 to 38% too small, and those of square-planar gold(III) up to 1.9 mm/s off, most of all where the measured one is near zero."}, "notes": ["Spin–orbit coupling is left out, which can move the gradients at and beside Au and Sn. In our tests it moved some heavy elements' by next to nothing, and Bi's in Bi₂Se₃ by over half.", "Where the asymmetry is near 1, the signs and Vzz's axis say little.", "The line was fitted to shifts from −1.47 to +2.45 mm/s, so one outside that range may be further off.", "The remaining notes are on the crystal's structure and ground state.", "r²SCAN puts grey tin, the reference for Sn, about 0.1 eV per atom too far below white tin, the metal (against the real difference in Mehl et al., arXiv:2010.07168). So a metal's formation energy can be about 0.1 eV too high for each Sn atom, as our fit to measured intermetallics also finds, with a wide scatter. That changes its energy above the hull only where elemental Sn is a competing phase."], "caution": "The crystal's structure or ground state is in some doubt; see the notes after the results.", "structure": {"cell": {"a": 4.432, "b": 5.046, "c": 6.489, "alpha": 71.03, "beta": 71.57, "gamma": 86.68}, "sites": [["Au", "2i", 0.2069, 0.1499, 0.2681], ["Ga", "2i", 0.391, 0.7182, 0.5487], ["Sn", "2i", 0.1837, 0.7305, 0.0603]], "relaxed_in": "r²SCAN", "starting_structure": "a calculated one from the Alexandria database"}, "values": {"sites": {"Au": {"isomer_shift_mm_per_s": null, "quadrupole_splitting_mm_per_s": -0.92, "Vzz_1e21_V_per_m2": -7.85, "asymmetry": 0.84, "Vzz_axis": "at 29° to its shortest bond (to Ga)"}}}, "ground_state": {"method": "r²SCAN", "program": "dft", "energy_above_hull_meV_per_atom": 66, "magnetic_order": "none"}, "notes_on_the_results": {"notes": ["The parameters are for atoms at rest. Velocities are for the γ ray of 77.3 keV. The splitting has the sign of eQVzz, for the ground level's tabulated quadrupole moment Q of +547 mb (Stone, IAEA, INDC(NDS)-0833, 2021).", "At Au the isomer shift comes out as +3.14 mm/s.", "By Löwdin's projections in the DFT code, Au's d orbitals hold 9.56 electrons, and dxy + dx²−y² − (dxz + dyz)/2 − dz² is +0.05, with z along the axis of Vzz. These counts move charge from anions to cations, so they compare only between sites with like neighbours, and to about 0.03 electron. A positive imbalance makes Vzz more positive, but uneven p orbitals, which aren't counted, often outweigh it.", "The isomer shift is against a source in Pt, from the density at the nucleus by a straight line that is fitted to the measured shifts of 12 sites. It misses those by nearly a fifth of their range, so the shift isn't given as a value.", "The remaining notes are on the crystal's structure and ground state.", "Another structure of this formula, one from Alexandria in space group P4/nmm, lies 15 meV per atom below the crystal."]}, "run_times": {"this_property": ["r²SCAN single point with electric field gradients (6 atoms, 3,360 k-points): 35 s on 16 vCPUs (Intel Xeon).", "r²SCAN single point with electric field gradients on a coarser k-mesh as a check (6 atoms, 1,540 k-points): 42 s on 16 vCPUs (Intel Xeon).", "r²SCAN single point (6 atoms, 700 k-points): 15 s on 16 vCPUs (AMD EPYC).", "Together these used 25 vCPU-minutes."]}}